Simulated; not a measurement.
{"formula": "ZnCo2Cl6", "space_group": "C2/c", "property": "orbital make-up of the electronic states", "method": {"name": "r²SCAN+U+rVV10 (U = 2.3 eV on Co), with Löwdin's projections of the states", "program": "our DFT code", "known_error": "In our tests on eleven compounds of Cr to Ni, VASP's U, which acts on other orbitals than our DFT code's, gave the d states 1 to 9 points more of the valence edge, in one made the lowest empty state another band's, and moved the d states' centre up by up to 0.4 eV and the anion's p down by up to 0.6 in the five where those were compared, while another choice of orbitals often changes a share by 10 to 60% of itself."}, "notes": ["Our DFT code projects the states on free atoms' orbitals, made orthogonal by Löwdin's method, and our own script averages over energy, so counts and shares are approximate.", "A shell's centre is the mean energy of the middle 80% of its filled states, over all its element's atoms, and its marks are the means around their 10% and 90% points. Its count includes its share of the bonds, so a formally empty shell has one too.", "In our tests against measurement (in arXiv:1505.05245 and arXiv:2007.11150), r²SCAN put the d states of Zn and Cd 1.6 to 3.2 eV too high.", "Energies are from the valence-band top, and states are counted down to −12 eV, or −17 for Zn 3d and Cl 3p. A shell may have gaps between its marks, so its centre is a mean and needn't be a level. Weight in a distant band can pull a mark far out, and the centre too.", "The U lowers the filled states of the shell that it acts on and raises the empty ones, so these figures depend on its size.", "The shares of the highest filled and the lowest empty state are means over any states that are degenerate with them. Those within 0.3 eV can differ, since a flatter band nearby can outweigh that state.", "The rest of the states lies in shells that aren't named, such as most elements' outer s, or in no orbital, as between the atoms. Most metals' empty p shells aren't projected on, so their neighbours' counts and shares take in part of that weight.", "The remaining notes are on the crystal's structure and ground state.", "In our tests on five chlorides and bromides, the gap in r²SCAN with a U was up to 1.5 eV too narrow.", "r²SCAN+U+rVV10 can choose the wrong magnetic order, or give one to a crystal that really has none."], "caution": "The crystal's structure or ground state is in some doubt; see the notes after the results.", "values": {"filled_shells": {"Zn 3d": {"electrons_per_atom": 10.0, "centre_eV": -5.22, "lower_mark_eV": -5.5, "upper_mark_eV": -3.7}, "Co 3d": {"electrons_per_atom": 7.2, "centre_eV": -2.86, "lower_mark_eV": -4.7, "upper_mark_eV": -0.4}, "Cl 3p": {"electrons_per_atom": 5.6, "centre_eV": -1.93, "lower_mark_eV": -4.3, "upper_mark_eV": -0.5}}, "shares_within_0.3_eV_of_the_valence_band_top_percent": {"Cl 3p": 60, "Co 3d": 38, "Zn 3d": 1, "the rest": 1}, "shares_within_0.3_eV_of_the_conduction_band_bottom_percent": {"Co 3d": 86, "Cl 3p": 9, "the rest": 5}, "shares_of_the_highest_filled_state_percent": {"Cl 3p": 61, "Co 3d": 37, "Zn 3d": 1, "the rest": 1}, "shares_of_the_lowest_empty_state_percent": {"Co 3d": 85, "Cl 3p": 8, "the rest": 7}}, "structure": {"cell": {"a": 12.886, "b": 13.092, "c": 5.854, "beta": 116.8}, "sites": [["Zn", "4e", 0, 0.1855, 0.25], ["Co", "8f", 0.1972, 0.4157, 0.3276], ["Cl", "8f", 0.1135, 0.0886, 0.5976], ["Cl", "8f", 0.1191, 0.2666, 0.1192], ["Cl", "8f", 0.1398, 0.4262, 0.6436]], "relaxed_in": "r²SCAN+U+rVV10 (U = 2.3 eV on Co)", "starting_structure": "a calculated one from the Alexandria database"}, "ground_state": {"method": "r²SCAN+U+rVV10", "program": "our DFT code", "energy_above_hull_meV_per_atom": 62, "magnetic_order": "antiferromagnetic"}, "notes_on_the_results": {"notes": ["The remaining notes are on the crystal's structure and ground state.", "The crystal's relaxation moved far from the starting structure.", "The electrons with a U may settle in several states, and this is the lowest that a search found in this cell."]}, "run_times": {"this_property": ["Our DFT code, r²SCAN+U+rVV10 single point with density of states (18 atoms, 45 k-points, 539-point k-mesh for the density of states, spin-polarised): 5.7 min on 16 vCPUs (Intel Xeon)."]}}